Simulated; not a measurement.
{"formula": "Ba2Sc2Sb2P", "space_group": "I4/mmm", "property": "plasma frequency and Fermi velocity", "method": {"name": "r²SCAN+rVV10", "program": "The DFT code and BoltzTraP2 26.3.1", "known_error": "In our tests on 28 metals, its plasma frequencies missed the measured ones by 13% in the median and were mostly too high, most of all in the magnets Fe and FeSn, at 1.7 and 2.6 times the measured."}, "notes": ["BoltzTraP2 interpolated the bands from 108 irreducible k-points. The sums over the Fermi surface are at 300 K, without spin–orbit coupling. The plasma frequency is Drude's, unscreened. All electrons are taken to have one mean free path λ, which isn't calculated. Correlations that make electrons heavier are left out."], "structure": {"cell": {"a": 4.961, "c": 17.604}, "sites": [["Ba", "4e", 0, 0, 0.1742], ["Sc", "4c", 0, 0.5, 0], ["Sb", "4e", 0, 0, 0.3834], ["P", "2a", 0, 0, 0]], "relaxed_in": "r²SCAN+rVV10", "starting_structure": "a calculated one from the Alexandria database"}, "values": {"plasma_frequency_eV": 2.03, "rms_fermi_velocity_1e5_m_per_s": 2.34, "resistivity_times_mean_free_path_1e-16_ohm_m2": 32.9, "lowest_plasma_frequency_eV": 1.26, "highest_plasma_frequency_eV": 2.33, "resistivity_times_mean_free_path_along_best_axis_1e-16_ohm_m2": 26.7, "resistivity_times_mean_free_path_along_worst_axis_1e-16_ohm_m2": 61.8}, "ground_state": {"method": "r²SCAN+rVV10", "program": "dft", "energy_above_hull_meV_per_atom": 45, "magnetic_order": "none"}, "notes_on_the_results": {"notes": ["The plasma frequency is 2.33 eV in the ab plane and 1.26 along c, with a root mean square of 2.03. On their own k-mesh, these sums have 0.89 states per eV and atom at the Fermi level.", "The resistivity times λ is 26.7 × 10⁻¹⁶ Ω m² in the ab plane and 61.8 along c, with a harmonic mean of 32.9."]}, "run_times": {"this_property": ["r²SCAN+rVV10 single point with band energies (7 atoms, 243 k-points, bands at 46 k-points): 10 s on 4 vCPUs (AMD EPYC).", "r²SCAN+rVV10 single point with band energies, 2 runs (7 atoms, 243 k-points): 7 s (bands at 108 k-points) and 11 s (bands at 320 k-points) on 16 vCPUs (AMD EPYC).", "BoltzTraP2, band interpolation and Boltzmann transport, 2 runs (7 atoms, 4 bands): 2 s (108 irreducible k-points) and 3 s (46 irreducible k-points) on 4 vCPUs (AMD EPYC).", "Together these used 5.8 vCPU-minutes."]}}